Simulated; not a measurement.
{"series": "Core levels after adsorption of HfCl4 on hydroxylated crystalline oxides", "what_changes": "the oxide", "about": "These values are gathered from the members' own records, and the series may have further members that aren't given here. A pair of members is compared in the methods that have both. The methods disagree on it if two put it in opposite orders, each by more than any stated margin, and it's otherwise too close to tell if one is within that margin. Signs are counted likewise. A percentage is null where the mean size is within the margin. Agreement between methods doesn't show that they're right.", "quantities": [{"quantity": "Hf 4f7/2 binding energy from the clean face's vacuum level, in eV", "methods_and_checks": ["Plane-wave PAW DFT in VASP 6.6.1, as the difference of total energies with and without a core hole, corrected on a surface for the hole's periodic images. Each functional takes the same structure, which r²SCAN+rVV10 in our DFT code relaxed, mostly from a learned potential's proposal. Each element's binding energies are tied to one measured line, so the functionals' agreement on their size shows little, and it's their changes between members that test them. The runs have a frozen core, and on our test molecules r²SCAN's 2p shifts of Al, Si, P and S were on average 6 to 7% larger than all-electron PySCF's, by up to 0.6 eV, and some metals' were off by as large a share or more. A small shift whose initial- and final-state parts nearly cancel can be off by a larger one. A member with unlike atoms of an element gives the sort that its note names. Unless the quantity names an element, that atom can be of another element from one member to the next, as the one that binds comes first. Outside metals each face has its own zero, its vacuum level, so a change of binding energy between faces includes that of their potentials, and spectra wouldn't show it as it stands. Members can differ in their site and coverage, and their own records have the known errors."], "members": [{"member": "hydroxylated MgO(111), with 13.1 bridging OH per nm²", "note": "4f7/2 of Hf in HfCl4, bonded to 4 Cl, and to 3 O of the surface; its sort is unchecked against measurements", "r²SCAN": 19.86, "HSE06": 19.8, "PBEsol": 19.46}, {"member": "hydroxylated α-Al₂O₃(0001), with 15.3 bridging OH per nm²", "note": "4f7/2 of Hf in HfCl4, bonded to 4 Cl, and to 3 O of the surface; its sort is unchecked against measurements", "r²SCAN": 21.34, "HSE06": 21.33, "PBEsol": 20.92}, {"member": "α-cristobalite SiO₂(101) with 4.9 single silanols per nm²", "note": "4f7/2 of Hf in HfCl4, bonded to 4 Cl, and to 2 O of the surface; its sort is unchecked against measurements", "r²SCAN": 23.47, "HSE06": 23.49, "PBEsol": 23.01}, {"member": "hydroxylated anatase TiO₂(001), with 4.7 terminal OH per nm²", "note": "4f7/2 of Hf in HfCl4, bonded to 4 Cl, and to 3 O of the surface; its sort is unchecked against measurements", "r²SCAN": 22.66, "HSE06": 22.73, "PBEsol": 22.18}, {"member": "hydroxylated wurtzite ZnO(0001), with 5.6 bridging OH per nm²", "note": "4f7/2 of Hf in HfCl4, bonded to 4 Cl, and to O of the surface; its own record has a doubt; its sort is unchecked against measurements. Its energy was slow to settle, probably as electrons drifted into a level that the hole pulls down, so every functional's value may include some or all of that transfer.", "r²SCAN": 20.2, "HSE06": 20.18, "PBEsol": 19.82}, {"member": "hydroxylated monoclinic ZrO₂(-111), with 4.5 bridging OH per nm²", "note": "4f7/2 of Hf in HfCl4, bonded to 4 Cl, and to 2 O of the surface; its sort is unchecked against measurements", "r²SCAN": 21.75, "HSE06": 21.76, "PBEsol": 21.34}, {"member": "hydroxylated hexagonal La₂O₃(0001), with 10.0 OH per nm²", "note": "4f7/2 of Hf in HfCl4, bonded to 4 Cl, and to 2 O of the surface; its own record has a doubt; its sort is unchecked against measurements. Its energy was slow to settle, as La₂O₃'s is without a hole too.", "r²SCAN": 20.34, "HSE06": 20.37, "PBEsol": 19.94}, {"member": "hydroxylated monoclinic HfO₂(-111), with 2.3 terminal OH and 2.3 bridging OH per nm²", "note": "4f7/2 of Hf in HfCl4, bonded to 4 Cl, and to 2 O of the surface; its own record has a doubt; its sort is unchecked against measurements", "r²SCAN": 22.01, "HSE06": 22.03, "PBEsol": 21.59}], "agreement": {"margin": 0.1, "all methods": {"on_each_member's_sign": {"agree": 8, "disagree": 0}, "on_each_pair's_order": {"agree": 28, "disagree": 0}}, "HSE06 against r²SCAN": {"on_each_member's_sign": {"agree": 8, "disagree": 0}, "on_each_pair's_order": {"agree": 28, "disagree": 0}, "mean_difference": 0.0075, "mean_absolute_difference_as_percent_of_the_mean_size": 0.1, "mean_absolute_difference_in_changes_between_members_as_percent_of_their_mean_size": 2.9}, "PBEsol against r²SCAN": {"on_each_member's_sign": {"agree": 8, "disagree": 0}, "on_each_pair's_order": {"agree": 28, "disagree": 0}, "mean_difference": -0.421, "mean_absolute_difference_as_percent_of_the_mean_size": 2.0, "mean_absolute_difference_in_changes_between_members_as_percent_of_their_mean_size": 2.5}}}, {"quantity": "shift from free HfCl4's Hf bonded to 4 Cl, in eV", "methods_and_checks": ["Plane-wave PAW DFT in VASP 6.6.1, as the difference of total energies with and without a core hole, corrected on a surface for the hole's periodic images. Each functional takes the same structure, which r²SCAN+rVV10 in our DFT code relaxed, mostly from a learned potential's proposal. Each element's binding energies are tied to one measured line, so the functionals' agreement on their size shows little, and it's their changes between members that test them. The runs have a frozen core, and on our test molecules r²SCAN's 2p shifts of Al, Si, P and S were on average 6 to 7% larger than all-electron PySCF's, by up to 0.6 eV, and some metals' were off by as large a share or more. A small shift whose initial- and final-state parts nearly cancel can be off by a larger one. A member with unlike atoms of an element gives the sort that its note names. Unless the quantity names an element, that atom can be of another element from one member to the next, as the one that binds comes first. Outside metals each face has its own zero, its vacuum level, so a change of binding energy between faces includes that of their potentials, and spectra wouldn't show it as it stands. Members can differ in their site and coverage, and their own records have the known errors."], "members": [{"member": "hydroxylated MgO(111), with 13.1 bridging OH per nm²", "note": "4f7/2 of Hf in HfCl4, bonded to 4 Cl, and to 3 O of the surface; counted from free HfCl4's Hf bonded to 4 Cl; its sort is unchecked against measurements", "r²SCAN": -4.41, "HSE06": -4.47, "PBEsol": -4.43}, {"member": "hydroxylated α-Al₂O₃(0001), with 15.3 bridging OH per nm²", "note": "4f7/2 of Hf in HfCl4, bonded to 4 Cl, and to 3 O of the surface; counted from free HfCl4's Hf bonded to 4 Cl; its sort is unchecked against measurements", "r²SCAN": -2.92, "HSE06": -2.94, "PBEsol": -2.97}, {"member": "α-cristobalite SiO₂(101) with 4.9 single silanols per nm²", "note": "4f7/2 of Hf in HfCl4, bonded to 4 Cl, and to 2 O of the surface; counted from free HfCl4's Hf bonded to 4 Cl; its sort is unchecked against measurements", "r²SCAN": -0.8, "HSE06": -0.78, "PBEsol": -0.88}, {"member": "hydroxylated anatase TiO₂(001), with 4.7 terminal OH per nm²", "note": "4f7/2 of Hf in HfCl4, bonded to 4 Cl, and to 3 O of the surface; counted from free HfCl4's Hf bonded to 4 Cl; its sort is unchecked against measurements", "r²SCAN": -1.61, "HSE06": -1.54, "PBEsol": -1.71}, {"member": "hydroxylated wurtzite ZnO(0001), with 5.6 bridging OH per nm²", "note": "4f7/2 of Hf in HfCl4, bonded to 4 Cl, and to O of the surface; counted from free HfCl4's Hf bonded to 4 Cl; its own record has a doubt; its sort is unchecked against measurements. Its energy was slow to settle, probably as electrons drifted into a level that the hole pulls down, so every functional's value may include some or all of that transfer.", "r²SCAN": -4.07, "HSE06": -4.09, "PBEsol": -4.07}, {"member": "hydroxylated monoclinic ZrO₂(-111), with 4.5 bridging OH per nm²", "note": "4f7/2 of Hf in HfCl4, bonded to 4 Cl, and to 2 O of the surface; counted from free HfCl4's Hf bonded to 4 Cl; its sort is unchecked against measurements", "r²SCAN": -2.52, "HSE06": -2.51, "PBEsol": -2.55}, {"member": "hydroxylated hexagonal La₂O₃(0001), with 10.0 OH per nm²", "note": "4f7/2 of Hf in HfCl4, bonded to 4 Cl, and to 2 O of the surface; counted from free HfCl4's Hf bonded to 4 Cl; its own record has a doubt; its sort is unchecked against measurements. Its energy was slow to settle, as La₂O₃'s is without a hole too.", "r²SCAN": -3.93, "HSE06": -3.89, "PBEsol": -3.95}, {"member": "hydroxylated monoclinic HfO₂(-111), with 2.3 terminal OH and 2.3 bridging OH per nm²", "note": "4f7/2 of Hf in HfCl4, bonded to 4 Cl, and to 2 O of the surface; counted from free HfCl4's Hf bonded to 4 Cl; its own record has a doubt; its sort is unchecked against measurements", "r²SCAN": -2.26, "HSE06": -2.24, "PBEsol": -2.3}], "agreement": {"margin": 0.1, "all methods": {"on_each_member's_sign": {"agree": 8, "disagree": 0}, "on_each_pair's_order": {"agree": 28, "disagree": 0}}, "HSE06 against r²SCAN": {"on_each_member's_sign": {"agree": 8, "disagree": 0}, "on_each_pair's_order": {"agree": 28, "disagree": 0}, "mean_difference": 0.0075, "mean_absolute_difference_as_percent_of_the_mean_size": 1.2, "mean_absolute_difference_in_changes_between_members_as_percent_of_their_mean_size": 3.1}, "PBEsol against r²SCAN": {"on_each_member's_sign": {"agree": 8, "disagree": 0}, "on_each_pair's_order": {"agree": 28, "disagree": 0}, "mean_difference": -0.0425, "mean_absolute_difference_as_percent_of_the_mean_size": 1.5, "mean_absolute_difference_in_changes_between_members_as_percent_of_their_mean_size": 2.6}}}, {"quantity": "Cl 2p3/2 binding energy from the clean face's vacuum level, in eV", "methods_and_checks": ["Plane-wave PAW DFT in VASP 6.6.1, as the difference of total energies with and without a core hole, corrected on a surface for the hole's periodic images. Each functional takes the same structure, which r²SCAN+rVV10 in our DFT code relaxed, mostly from a learned potential's proposal. Each element's binding energies are tied to one measured line, so the functionals' agreement on their size shows little, and it's their changes between members that test them. The runs have a frozen core, and on our test molecules r²SCAN's 2p shifts of Al, Si, P and S were on average 6 to 7% larger than all-electron PySCF's, by up to 0.6 eV, and some metals' were off by as large a share or more. A small shift whose initial- and final-state parts nearly cancel can be off by a larger one. A member with unlike atoms of an element gives the sort that its note names. Unless the quantity names an element, that atom can be of another element from one member to the next, as the one that binds comes first. Outside metals each face has its own zero, its vacuum level, so a change of binding energy between faces includes that of their potentials, and spectra wouldn't show it as it stands. Members can differ in their site and coverage, and their own records have the known errors."], "members": [{"member": "hydroxylated MgO(111), with 13.1 bridging OH per nm²", "note": "2p3/2 of Cl in HfCl4, bonded to Hf; its sort is unchecked against measurements", "r²SCAN": 200.68, "HSE06": 200.62, "PBEsol": 200.78}, {"member": "hydroxylated α-Al₂O₃(0001), with 15.3 bridging OH per nm²", "note": "2p3/2 of Cl in HfCl4, bonded to Hf; its sort is unchecked against measurements", "r²SCAN": 202.12, "HSE06": 202.09, "PBEsol": 202.2}, {"member": "α-cristobalite SiO₂(101) with 4.9 single silanols per nm²", "note": "2p3/2 of Cl in HfCl4, bonded to Hf; the mean of 2 at 204.42 and 2 at 204.84 in r²SCAN; its sort is unchecked against measurements", "r²SCAN": 204.63, "HSE06": 204.63, "PBEsol": 204.63}, {"member": "hydroxylated anatase TiO₂(001), with 4.7 terminal OH per nm²", "note": "2p3/2 of Cl in HfCl4, bonded to Hf, and to Ti of the surface; its sort is unchecked against measurements", "r²SCAN": 204.1, "HSE06": 204.19, "PBEsol": 204.07}, {"member": "hydroxylated wurtzite ZnO(0001), with 5.6 bridging OH per nm²", "note": "2p3/2 of Cl in HfCl4, bonded to Hf, and to Zn of the surface; its own record has a doubt; its sort is unchecked against measurements", "r²SCAN": 202.43, "HSE06": 202.43, "PBEsol": 202.42}, {"member": "hydroxylated monoclinic ZrO₂(-111), with 4.5 bridging OH per nm²", "note": "2p3/2 of Cl in HfCl4, bonded to Hf, and to Zr of the surface; its sort is unchecked against measurements", "r²SCAN": 203.54, "HSE06": 203.56, "PBEsol": 203.56}, {"member": "hydroxylated hexagonal La₂O₃(0001), with 10.0 OH per nm²", "note": "2p3/2 of Cl in HfCl4, bonded to Hf, and to 2 La of the surface; its own record has a doubt; its sort is unchecked against measurements. Its energy was slow to settle, as La₂O₃'s is without a hole too.", "r²SCAN": 202.19, "HSE06": 202.18, "PBEsol": 202.17}, {"member": "hydroxylated monoclinic HfO₂(-111), with 2.3 terminal OH and 2.3 bridging OH per nm²", "note": "2p3/2 of Cl in HfCl4, bonded to Hf, and to Hf of the surface; its own record has a doubt; its sort is unchecked against measurements", "r²SCAN": 203.74, "HSE06": 203.76, "PBEsol": 203.75}], "agreement": {"margin": 0.1, "all methods": {"on_each_member's_sign": {"agree": 8, "disagree": 0}, "on_each_pair's_order": {"agree": 27, "disagree": 0, "too_close_to_tell": 1}}, "HSE06 against r²SCAN": {"on_each_member's_sign": {"agree": 8, "disagree": 0}, "on_each_pair's_order": {"agree": 27, "disagree": 0, "too_close_to_tell": 1}, "mean_difference": 0.00375, "mean_absolute_difference_as_percent_of_the_mean_size": 0.0, "mean_absolute_difference_in_changes_between_members_as_percent_of_their_mean_size": 3.2}, "PBEsol against r²SCAN": {"on_each_member's_sign": {"agree": 8, "disagree": 0}, "on_each_pair's_order": {"agree": 27, "disagree": 0, "too_close_to_tell": 1}, "mean_difference": 0.0187, "mean_absolute_difference_as_percent_of_the_mean_size": 0.0, "mean_absolute_difference_in_changes_between_members_as_percent_of_their_mean_size": 3.5}}}, {"quantity": "shift from free HfCl4's Cl bonded to Hf, in eV", "methods_and_checks": ["Plane-wave PAW DFT in VASP 6.6.1, as the difference of total energies with and without a core hole, corrected on a surface for the hole's periodic images. Each functional takes the same structure, which r²SCAN+rVV10 in our DFT code relaxed, mostly from a learned potential's proposal. Each element's binding energies are tied to one measured line, so the functionals' agreement on their size shows little, and it's their changes between members that test them. The runs have a frozen core, and on our test molecules r²SCAN's 2p shifts of Al, Si, P and S were on average 6 to 7% larger than all-electron PySCF's, by up to 0.6 eV, and some metals' were off by as large a share or more. A small shift whose initial- and final-state parts nearly cancel can be off by a larger one. A member with unlike atoms of an element gives the sort that its note names. Unless the quantity names an element, that atom can be of another element from one member to the next, as the one that binds comes first. Outside metals each face has its own zero, its vacuum level, so a change of binding energy between faces includes that of their potentials, and spectra wouldn't show it as it stands. Members can differ in their site and coverage, and their own records have the known errors."], "members": [{"member": "hydroxylated MgO(111), with 13.1 bridging OH per nm²", "note": "2p3/2 of Cl in HfCl4, bonded to Hf; counted from free HfCl4's Cl bonded to Hf; its sort is unchecked against measurements", "r²SCAN": -5.45, "HSE06": -5.53, "PBEsol": -5.36}, {"member": "hydroxylated α-Al₂O₃(0001), with 15.3 bridging OH per nm²", "note": "2p3/2 of Cl in HfCl4, bonded to Hf; counted from free HfCl4's Cl bonded to Hf; its sort is unchecked against measurements", "r²SCAN": -4.01, "HSE06": -4.06, "PBEsol": -3.94}, {"member": "α-cristobalite SiO₂(101) with 4.9 single silanols per nm²", "note": "2p3/2 of Cl in HfCl4, bonded to Hf; the mean of 2 at -1.71 and 2 at -1.29 in r²SCAN; counted from free HfCl4's Cl bonded to Hf; its sort is unchecked against measurements", "r²SCAN": -1.5, "HSE06": -1.52, "PBEsol": -1.51}, {"member": "hydroxylated anatase TiO₂(001), with 4.7 terminal OH per nm²", "note": "2p3/2 of Cl in HfCl4, bonded to Hf, and to Ti of the surface; counted from free HfCl4's Cl bonded to Hf; its sort is unchecked against measurements", "r²SCAN": -2.03, "HSE06": -1.96, "PBEsol": -2.07}, {"member": "hydroxylated wurtzite ZnO(0001), with 5.6 bridging OH per nm²", "note": "2p3/2 of Cl in HfCl4, bonded to Hf, and to Zn of the surface; counted from free HfCl4's Cl bonded to Hf; its own record has a doubt; its sort is unchecked against measurements", "r²SCAN": -3.69, "HSE06": -3.72, "PBEsol": -3.72}, {"member": "hydroxylated monoclinic ZrO₂(-111), with 4.5 bridging OH per nm²", "note": "2p3/2 of Cl in HfCl4, bonded to Hf, and to Zr of the surface; counted from free HfCl4's Cl bonded to Hf; its sort is unchecked against measurements", "r²SCAN": -2.59, "HSE06": -2.59, "PBEsol": -2.58}, {"member": "hydroxylated hexagonal La₂O₃(0001), with 10.0 OH per nm²", "note": "2p3/2 of Cl in HfCl4, bonded to Hf, and to 2 La of the surface; counted from free HfCl4's Cl bonded to Hf; its own record has a doubt; its sort is unchecked against measurements. Its energy was slow to settle, as La₂O₃'s is without a hole too.", "r²SCAN": -3.94, "HSE06": -3.97, "PBEsol": -3.97}, {"member": "hydroxylated monoclinic HfO₂(-111), with 2.3 terminal OH and 2.3 bridging OH per nm²", "note": "2p3/2 of Cl in HfCl4, bonded to Hf, and to Hf of the surface; counted from free HfCl4's Cl bonded to Hf; its own record has a doubt; its sort is unchecked against measurements", "r²SCAN": -2.39, "HSE06": -2.39, "PBEsol": -2.39}], "agreement": {"margin": 0.1, "all methods": {"on_each_member's_sign": {"agree": 8, "disagree": 0}, "on_each_pair's_order": {"agree": 27, "disagree": 0, "too_close_to_tell": 1}}, "HSE06 against r²SCAN": {"on_each_member's_sign": {"agree": 8, "disagree": 0}, "on_each_pair's_order": {"agree": 27, "disagree": 0, "too_close_to_tell": 1}, "mean_difference": -0.0175, "mean_absolute_difference_as_percent_of_the_mean_size": 1.1, "mean_absolute_difference_in_changes_between_members_as_percent_of_their_mean_size": 3.2}, "PBEsol against r²SCAN": {"on_each_member's_sign": {"agree": 8, "disagree": 0}, "on_each_pair's_order": {"agree": 27, "disagree": 0, "too_close_to_tell": 1}, "mean_difference": 0.0075, "mean_absolute_difference_as_percent_of_the_mean_size": 1.1, "mean_absolute_difference_in_changes_between_members_as_percent_of_their_mean_size": 3.6}}}, {"quantity": "shift from the substrate's own line, of a surface atom that the species has changed, in eV", "methods_and_checks": ["Plane-wave PAW DFT in VASP 6.6.1, as the difference of total energies with and without a core hole, corrected on a surface for the hole's periodic images. Each functional takes the same structure, which r²SCAN+rVV10 in our DFT code relaxed, mostly from a learned potential's proposal. Each element's binding energies are tied to one measured line, so the functionals' agreement on their size shows little, and it's their changes between members that test them. The runs have a frozen core, and on our test molecules r²SCAN's 2p shifts of Al, Si, P and S were on average 6 to 7% larger than all-electron PySCF's, by up to 0.6 eV, and some metals' were off by as large a share or more. A small shift whose initial- and final-state parts nearly cancel can be off by a larger one. A member with unlike atoms of an element gives the sort that its note names. Unless the quantity names an element, that atom can be of another element from one member to the next, as the one that binds comes first. Outside metals each face has its own zero, its vacuum level, so a change of binding energy between faces includes that of their potentials, and spectra wouldn't show it as it stands. Members can differ in their site and coverage, and their own records have the known errors."], "members": [{"member": "hydroxylated MgO(111), with 13.1 bridging OH per nm²", "note": "1s of surface O bonded to H and 3 Mg, and to Hf of the species; its sort is unchecked against measurements", "r²SCAN": 2.14, "HSE06": 2.17, "PBEsol": 1.98}, {"member": "hydroxylated α-Al₂O₃(0001), with 15.3 bridging OH per nm²", "note": "1s of surface O bonded to H and 2 Al, and to Hf of the species; its sort is unchecked against measurements", "r²SCAN": 1.91, "HSE06": 1.95, "PBEsol": 1.78}, {"member": "α-cristobalite SiO₂(101) with 4.9 single silanols per nm²", "note": "1s of surface O bonded to H and Si, and to Hf of the species; its sort is unchecked against measurements", "r²SCAN": 2.0, "HSE06": 2.02, "PBEsol": 1.91}, {"member": "hydroxylated anatase TiO₂(001), with 4.7 terminal OH per nm²", "note": "2p3/2 of surface Ti bonded to 5 O, and to Cl of the species; its own record has a doubt; its sort is unchecked against measurements. Its energy was slow to settle, probably as electrons drifted into a level that the hole pulls down, so every functional's value may include some or all of that transfer.", "PBEsol": -0.16}, {"member": "hydroxylated wurtzite ZnO(0001), with 5.6 bridging OH per nm²", "note": "2p3/2 of surface Zn bonded to 3 O, and to Cl of the species; the mean of 1 at 0.43 and 1 at 0.78 in r²SCAN; its own record has a doubt; its sort is unchecked against measurements. Its polar slab has a field that, by a PBEsol test of one ending, lowers the top's lines against the substrate's own by roughly 0.2 eV, which can be most of a shift.", "r²SCAN": 0.61, "HSE06": 0.66, "PBEsol": 0.52}, {"member": "hydroxylated monoclinic ZrO₂(-111), with 4.5 bridging OH per nm²", "note": "3d5/2 of surface Zr bonded to 6 O, and to Cl of the species; its sort is unchecked against measurements", "r²SCAN": 0.13, "HSE06": 0.14, "PBEsol": 0.12}, {"member": "hydroxylated hexagonal La₂O₃(0001), with 10.0 OH per nm²", "note": "1s of surface O bonded to 3 La, and to Hf of the species; its own record has a doubt; its sort is unchecked against measurements. Its energy was slow to settle, as La₂O₃'s is without a hole too.", "r²SCAN": 1.09, "HSE06": 1.14, "PBEsol": 0.95}, {"member": "hydroxylated monoclinic HfO₂(-111), with 2.3 terminal OH and 2.3 bridging OH per nm²", "note": "4f7/2 of surface Hf bonded to 6 O, and to Cl of the species; its own record has a doubt; its sort is unchecked against measurements", "r²SCAN": 0.18, "HSE06": 0.2, "PBEsol": 0.16}]}]}